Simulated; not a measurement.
{"formula": "AgF3", "space_group": "Im-3", "property": "magnetic ground state among collinear orders", "method": {"name": "r²SCAN", "program": "dft", "known_error": "On insulators without a U in our tests, it told rightly whether a magnet has a net moment or is an antiferromagnet in 124 of 135, missed measured ordered moments by 0.4 μB on average, and gave an order to 9 of 22 that really have none. Its competing phases and elements may have used any of our builds. Put on one zero, their energies agreed within 0.13 meV per atom in nine of ten, but about one magnetic run in fifty ended in another state."}, "notes": ["The moments are spins alone, and a site's is that within a sphere whose radius is about 0.4 of its atom's shortest bond."], "caution": "Some of these results are doubtful; see the notes after them.", "structure": {"cell": {"a": 7.97}, "sites": [["Ag", "8c", 0.25, 0.25, 0.25], ["F", "24g", 0, 0.2086, 0.2859]], "relaxed_in": "r²SCAN", "starting_structure": "a calculated one from the Open Quantum Materials Database"}, "values": {"magnetic_order": "antiferromagnetic", "kind_of_order_is_decided_in_this_method": true, "net_moment_μB_per_formula_unit": 0.0, "site_moments_μB": {"Ag": [0.57, -0.57]}, "list_of_orders": [{"order": "the ground state's order (spins opposed in all of the Ag–Ag pairs at 3.98 Å)", "energy_meV_per_magnetic_atom": -50}, {"order": "no moments", "energy_meV_per_magnetic_atom": 0}]}, "ground_state": {"method": "r²SCAN", "program": "dft", "energy_above_hull_meV_per_atom": 0}, "notes_on_the_results": {"notes": ["By their coarse meshes of k-points, the list's energies can be several meV off.", "Spins are opposed in all of the Ag–Ag pairs at 3.98 Å and in none at 5.64 Å. The spins form alternating (111) layers, 2.3 Å apart. The pairs that F bridges at over 140° are Ag–F–Ag at 3.98 Å (155°), all opposed.", "This is the lowest state found from 12 collinear starts. The list's distances and energies, per Ag, are from rougher runs with fewer k-points, on one structure close to the final one. With the full k-points, and relaxed only where that promised a gain, this state lies 26 meV per Ag below the state without moments. In the list, the state at 0 is a metal.", "Without a U, the gap in r²SCAN of a compound with moments on an open d shell can be several times too narrow."]}}